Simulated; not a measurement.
{"formula": "MgInAlTe4", "space_group": "I-4", "property": "electronic permittivity and Born charges", "method": {"name": "HSE06 perturbation theory, with the ions held, on the structure from r²SCAN+rVV10", "program": "dft", "known_error": "In our tests of HSE06 on 19 crystals without moments, the electronic permittivity was typically 2% from the measured one, and at worst 35% too low."}, "notes": ["The indices and the reflectance, at normal incidence, hold well below the gap and above the vibrations, and the polarisability is by Clausius and Mossotti's relation. A single permittivity is a mean over directions, and the single index and the reflectance follow from the mean electronic permittivity. The principal indices are listed lowest first, and the birefringence is their spread.", "Tensors have x along a and y in the plane of a and b, and a Born tensor is that of the atom at its site's listed position, with a row for each direction of the field.", "The structure's stability wasn't tested in HSE06.", "The values leave out spin–orbit coupling.", "The remaining notes are on the crystal's structure and ground state.", "The gap in r²SCAN+rVV10 is typically 20 to 30% too narrow, by our tests.", "With spin–orbit coupling a gap in r²SCAN+rVV10 is usually too narrow, so it needn't be nearer the real one than the gap without."], "caution": "Some of these results are doubtful; see the notes after them.", "values": {"electronic_permittivity": 6.9, "refractive_index": 2.63, "principal_refractive_indices": [2.621, 2.621, 2.641], "birefringence": 0.02, "reflectance_below_the_gap": 0.201, "electronic_polarisability_Å3_per_formula_unit": 37.1, "electronic_permittivity_tensor": [[6.87, 0, 0], [0, 6.87, 0], [0, 0, 6.97]], "born_charges_e": [{"site": "Mg", "mean": 2.01, "tensor": [[2.12, -0.45, 0], [0.45, 2.12, 0], [0, 0, 1.78]]}, {"site": "In", "mean": 2.69, "tensor": [[2.57, -0.25, 0], [0.25, 2.57, 0], [0, 0, 2.94]]}, {"site": "Al", "mean": 2.39, "tensor": [[2.28, 0.76, 0], [-0.76, 2.28, 0], [0, 0, 2.61]]}, {"site": "Te", "mean": -1.77, "tensor": [[-1.9, -0.38, -0.53], [-0.35, -1.59, 0.36], [-0.37, 0.21, -1.83]]}]}, "structure": {"cell": {"a": 6.198, "c": 12.212}, "sites": [["Mg", "2a", 0, 0, 0], ["In", "2c", 0, 0.5, 0.25], ["Al", "2b", 0, 0, 0.5], ["Te", "8g", 0.2144, 0.2608, 0.6303]], "relaxed_in": "r²SCAN+rVV10", "starting_structure": "a calculated one, made by putting other elements into a structure from the Materials Project or the Crystallography Open Database and relaxing it with the learned potential PET-OMat"}, "ground_state": {"method": "r²SCAN+rVV10", "program": "dft", "energy_above_hull_meV_per_atom": 0, "magnetic_order": "none"}, "notes_on_the_results": {"notes": ["Those differ slightly, which adds to the error of any difference between the runs, and can by itself fail a check.", "The field's first k-mesh was too coarse, so HSE06's response is from a finer one."]}, "run_times": {"this_property": ["HSE06 single point (7 atoms, 16 k-points): 7 s on 16 vCPUs (AMD EPYC).", "HSE06 DFPT permittivity and Born charges with their ground state (7 atoms, 16 k-points): 5.7 min on 16 vCPUs (Intel Xeon).", "r²SCAN DFPT permittivity and Born charges with their ground state (7 atoms, 16 k-points): 1.8 min on 4 vCPUs (Intel Xeon).", "r²SCAN DFPT permittivity and Born charges with their ground state (7 atoms, 75 k-points, 7×7×7 k-mesh for the density and further k-points of its own for the field's response): 62 s on 16 vCPUs (AMD EPYC).", "HSE06 DFPT permittivity and Born charges with their ground state (7 atoms, 75 k-points, further k-points of its own for the field's response): 4.6 min on 32 vCPUs (Intel Xeon).", "Together these used 4.4 vCPU-hours."]}}